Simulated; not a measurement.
{"formula": "V3SBr4Cl3", "space_group": "Cm", "property": "orbital make-up of the electronic states", "method": {"name": "r²SCAN+U+rVV10 (U = 1 eV on V), with Löwdin's projections of the states", "program": "our DFT code", "known_error": "In our tests on eleven compounds of Cr to Ni, VASP's U, which acts on other orbitals than our DFT code's, gave the d states 1 to 9 points more of the valence edge, in one made the lowest empty state another band's, and moved the d states' centre up by up to 0.4 eV and the anion's p down by up to 0.6 in the five where those were compared, while another choice of orbitals often changes a share by 10 to 60% of itself."}, "notes": ["Our DFT code projects the states on free atoms' orbitals, made orthogonal by Löwdin's method, and our own script averages over energy, so counts and shares are approximate.", "A shell's centre is the mean energy of the middle 80% of its filled states, over all its element's atoms, and its marks are the means around their 10% and 90% points. Its count includes its share of the bonds, so a formally empty shell has one too.", "Energies are from the valence-band top, and states are counted down to −17 eV. A shell may have gaps between its marks, so its centre is a mean and needn't be a level. Weight in a distant band can pull a mark far out, and the centre too.", "The U lowers the filled states of the shell that it acts on and raises the empty ones, so these figures depend on its size.", "The shares of the highest filled and the lowest empty state are means over any states that are degenerate with them. Those within 0.3 eV can differ, since a flatter band nearby can outweigh that state.", "The rest of the states lies in shells that aren't named, such as most elements' outer s, or in no orbital, as between the atoms. Most metals' empty p shells aren't projected on, so their neighbours' counts and shares take in part of that weight.", "These states are calculated without spin–orbit coupling, which would split Br 4p.", "The remaining notes are on the crystal's structure and ground state.", "In our tests on five chlorides and bromides, the gap in r²SCAN with a U was up to 1.5 eV too narrow.", "r²SCAN+U+rVV10 can choose the wrong magnetic order, or give one to a crystal that really has none.", "With a U, an order of the d orbitals can distort a crystal far more than it really does."], "caution": "The crystal's structure or ground state is in some doubt; see the notes after the results.", "values": {"filled_shells": {"V 3d": {"electrons_per_atom": 3.5, "centre_eV": -1.89, "lower_mark_eV": -4.7, "upper_mark_eV": -0.2}, "S 3p": {"electrons_per_atom": 4.6, "centre_eV": -2.08, "lower_mark_eV": -4.1, "upper_mark_eV": -0.5}, "Br 4p": {"electrons_per_atom": 5.4, "centre_eV": -2.52, "lower_mark_eV": -4.2, "upper_mark_eV": -0.8}, "Cl 3p": {"electrons_per_atom": 5.4, "centre_eV": -3.12, "lower_mark_eV": -4.5, "upper_mark_eV": -1.3}}, "shares_within_0.3_eV_of_the_valence_band_top_percent": {"V 3d": 54, "Br 4p": 23, "S 3p": 13, "Cl 3p": 8, "the rest": 1}, "shares_within_0.3_eV_of_the_conduction_band_bottom_percent": {"V 3d": 85, "Br 4p": 5, "Cl 3p": 5, "S 3p": 3, "the rest": 1}, "shares_of_the_highest_filled_state_percent": {"V 3d": 51, "Br 4p": 19, "S 3p": 19, "Cl 3p": 10, "the rest": 2}, "shares_of_the_lowest_empty_state_percent": {"V 3d": 84, "Cl 3p": 6, "Br 4p": 5, "S 3p": 4, "the rest": 2}}, "structure": {"cell": {"a": 12.532, "b": 7.119, "c": 5.939, "beta": 90.53}, "sites": [["V", "2a", 0, 0, 0], ["V", "4b", 0.2366, 0.232, 0.9937], ["S", "2a", 0.1586, 0, 0.7663], ["Br", "2a", 0.6571, 0, 0.7635], ["Br", "2a", 0.8243, 0, 0.2477], ["Br", "4b", 0.4086, 0.2507, 0.766], ["Cl", "2a", 0.3149, 0, 0.2341], ["Cl", "4b", 0.0792, 0.2359, 0.2282]], "relaxed_in": "r²SCAN+U+rVV10 (U = 1 eV on V)", "starting_structure": "a calculated one, made by putting other elements into a structure from the Materials Project or the Crystallography Open Database and relaxing it with the learned potential PET-OMat"}, "ground_state": {"method": "r²SCAN+U+rVV10", "program": "our DFT code", "energy_above_hull_meV_per_atom": 34, "magnetic_order": "antiferromagnetic"}, "notes_on_the_results": {"notes": ["The remaining notes are on the crystal's structure and ground state.", "The crystal's relaxation began in space group P3m1 with 11 atoms in the primitive cell, and didn't keep that symmetry.", "The electrons with a U may settle in several states, and this is the lowest that a search found in this cell."]}, "run_times": {"this_property": ["Our DFT code, r²SCAN+U+rVV10 single point with density of states (22 atoms, 60 k-points, 400-point k-mesh for the density of states, spin-polarised): 3.0 min on 16 vCPUs (AMD EPYC)."]}}